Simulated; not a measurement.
{"formula": "Rb2PaUSe6", "space_group": "Fm-3m", "property": "effective masses", "method": {"name": "r²SCAN+rVV10 without spin–orbit coupling or phonons, as the bare bands' conductivity masses, averaged over each edge's carriers at 300 K", "program": "The DFT code and BoltzTraP2 26.3.1", "known_error": "We have no test on magnets or on f bands, whose masses depend strongly on the functional."}, "notes": ["The distance to the next band is the least at one k-point, among the states within 0.1 eV of the edge.", "The masses are averaged over magnetic domains.", "Spin–orbit coupling splits a degenerate valence top, and in our tests on nine cubic crystals made the holes' density-of-states mass 1.8 times lighter.", "The moments are held in their order, which a real crystal may have lost at 300 K. Another order, even of nearly the same energy, can halve or double a heavy mass.", "In reality an actinide's 5f bands are much changed by spin–orbit coupling and by correlation, which are left out, so the figures for any edge that is made of them are only a rough guide.", "The remaining notes are on the crystal's structure and ground state.", "Few compounds of Pa have been made, so a missing competing phase is likelier than usual.", "A partly filled 5f shell has several states in r²SCAN, and a calculation can end in one that is up to 0.1 eV per atom above the lowest, with another gap and another ranking of the magnetic orders.", "The ground state's moments on uranium are the spins alone, without the orbital moments that spin–orbit coupling brings. The real moments on uranium, and their order, may be quite different, or they may vanish.", "r²SCAN puts the filled 5f levels of uranium too high and the empty ones too low, so the real gap may be much wider than r²SCAN's.", "With spin–orbit coupling a gap in r²SCAN+rVV10 is usually too narrow, so it needn't be nearer the real one than the gap without.", "r²SCAN+rVV10 can choose the wrong magnetic order, or give one to a crystal that really has none."], "caution": "Some of these results are doubtful; see the notes after them.", "structure": {"cell": {"a": 10.897}, "sites": [["Rb", "8c", 0.25, 0.25, 0.25], ["Pa", "4a", 0, 0, 0], ["U", "4b", 0.5, 0.5, 0.5], ["Se", "24e", 0.2508, 0, 0]], "relaxed_in": "r²SCAN+rVV10", "starting_structure": "a calculated one from the Alexandria database"}, "values": {"electron_mass_mₑ": 2.5, "electron_density_of_states_mass_mₑ": 2.8, "effective_density_of_conduction_states_at_300_K_per_cm3": 1.2e+20, "distance_to_the_next_conduction_band_of_its_spin_eV": 0.02, "hole_mass_mₑ": 0.48, "hole_density_of_states_mass_mₑ": 2.5, "effective_density_of_valence_states_at_300_K_per_cm3": 1e+20, "distance_to_the_next_valence_band_of_its_spin_eV": 0.0}, "ground_state": {"method": "r²SCAN+rVV10", "program": "dft", "energy_above_hull_meV_per_atom": 18, "magnetic_order": "antiferromagnetic"}, "notes_on_the_results": {"notes": ["Three bands of one spin meet at the valence top, to within 5 meV.", "The gap of these bands, 0.58 eV, is well under HSE06's, 1.05, so their edges may be other states than the real ones, or have other shapes.", "The magnetic cell is twice as large as the crystal's primitive cell. That folds the bands, so the next band can be the same one, brought from another wavevector.", "The remaining notes are on the crystal's structure and ground state.", "The ground state's band edges weren't searched for again with spin–orbit coupling, so its gap with that may be too wide."]}, "run_times": {"this_property": ["r²SCAN+rVV10 single point with band energies, 7 runs (20 atoms, 64 k-points, spin-polarised): from 10 s (bands at 1 k-point) to 5.8 min (bands at 320 k-points) on 16 vCPUs, summing to 17 min.", "BoltzTraP2, band interpolation and Boltzmann transport (20 atoms, 20 bands, 611 irreducible k-points): 11 s on 4 vCPUs (Intel Xeon).", "Together these used 4.4 vCPU-hours."]}}